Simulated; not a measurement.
{"formula": "SrSc2(SeO3)4", "space_group": "P-1", "property": "point defect", "of": {"defect": "Zr on Sc's site", "site": ["Sc", "1e", 0.5, 0.5, 0]}, "method": {"name": "r²SCAN supercell at one k-point, searched from several starting structures in PBEsol, relaxed in VASP, given its energies by single points in our DFT code, corrected for its size, and set against HSE06's band edges", "program": "VASP 6.6.1 for the supercells' structures, with our DFT code for their energies, our DFT code for the band edges and the permittivity, and pydefect 0.10.1 for the correction", "known_error": "Twenty donors' levels were 0.15 eV from measured ones on average, but the seven deeper than 0.1 eV were 0.4 off and the worst 1.4; formation energies were 0.5 eV off for Schottky and Frenkel pairs, nearly all in halides, and a like calculation of neutral oxygen vacancies was 0.8 eV off. All those tests but the oxygen vacancies' had VASP's energies for the supercells, and not our DFT code's. The cells weren't relaxed again in our DFT code, which would usually change the energies only slightly."}, "notes": ["Charges from +1 to −1 were calculated, in a supercell of 76 atoms whose images lie 10.6 Å apart. There, at one mean-value k-point, away from Γ, VASP relaxed twelve defect structures with PBEsol, and then, with r²SCAN, the best at each charge that the defect held. A relaxation stops, often at its first step in the second functional, once it is predicted to gain under 4 meV more in the first or 8 meV in the second, and that gain is counted. One that runs out of steps may have up to 50 meV left. The size correction (after Kumagai and Oba) uses a static permittivity of 9 to 46 by axis. Of two sites it is on the one that is lowest at a charge of +1, by 0.01 eV in PBEsol. Its other charges were started only there, and on another site its levels may differ.", "Where Zr has a partly filled d or f shell, its levels are less sure, since r²SCAN misplaces such a shell.", "Each charge's spin was chosen at a k-point that splits degenerate levels, and in PBEsol unless another came close there, so a higher one may be the true one. Only the nearest neighbours are listed, so longer bonds may be left out. HSE06 often makes so wide a gap too narrow, by a few tenths of an eV or, in the widest, by over 2 eV, so levels may lie further from one edge or both than is given, and one just inside the true gap may be missed. The edges' error also passes into the formation energies of charged states, and of those with a shallow or localised carrier.", "The remaining notes are on the crystal's structure and ground state.", "The gap in r²SCAN is typically 20 to 30% too narrow, by our tests."], "caution": "Some of these results are doubtful; see the notes after them.", "values": {"host_band_gap_eV": 5.63, "stable_charges": [1], "further_charges_may_be_stable": true, "transition_levels": [], "formation_energy_with_fermi_level_at_valence_band_top_eV": {"+1": -1.79}, "formation_energy_with_fermi_level_in_mid_gap_eV": 1.03, "growth_for_these_energies": {"favours_the_defect": "most", "chemical_potentials_from_elements_at_0_K_eV": {"Zr": -8.8, "Sc": -8.11}, "in_equilibrium_with": ["elemental Se", "solid Sc₂(SeO₃)₃ from the Materials Project", "solid ZrO₂ from the Materials Project", "solid Zr(SeO₃)₂ (structure by analogy)"]}}, "structure": {"cell": {"a": 5.323, "b": 7.026, "c": 7.769, "alpha": 85.86, "beta": 89.14, "gamma": 84.6}, "sites": [["Sr", "1a", 0, 0, 0], ["Sc", "1b", 0, 0, 0.5], ["Sc", "1e", 0.5, 0.5, 0], ["Se", "2i", 0.0111, 0.5472, 0.7337], ["Se", "2i", 0.478, 0.1924, 0.6921], ["O", "2i", 0.023, 0.7098, 0.5642], ["O", "2i", 0.1489, 0.6528, 0.8983], ["O", "2i", 0.2365, 0.9385, 0.2835], ["O", "2i", 0.2837, 0.0168, 0.6795], ["O", "2i", 0.3016, 0.4285, 0.2198], ["O", "2i", 0.4161, 0.2388, 0.9029]], "relaxed_in": "r²SCAN", "starting_structure": "a guess, made by putting other elements into another crystal's structure, and relaxing or resizing it with learned potentials"}, "ground_state": {"method": "r²SCAN", "program": "our DFT code", "energy_above_hull_meV_per_atom": 2, "magnetic_order": "none"}, "notes_on_the_results": {"notes": ["Aligned by the mean electrostatic potential, HSE06's valence-band top lies 0.58 eV below r²SCAN's, and its conduction-band bottom 0.51 eV above r²SCAN's, whose gap is 4.54 eV with the supercell's settings. Unless it is said below, a deep level stays put while those edges move, so its depth changes by that edge's shift.", "The formation energies and levels are from single points in our DFT code with r²SCAN, at the same k-point, on the structures that VASP relaxed: the perfect cell's and the defect's at charges of +1, 0 and −1. The elements' energies are our DFT code's too, as the chemical potentials are. The structures, the spins, the orbitals that decide which states count and the relaxation that follows a capture are VASP's. So are r²SCAN's own gap and band edges above.", "At a charge of +1, it has 6 O at 2.06 to 2.15 Å, where Sc had 6 O at 2.05 to 2.19 Å. At a charge of −1, it has 6 O at 1.87 to 2.28 Å, where Sc had 6 O at 2.05 to 2.19 Å, and one Se atom has moved 0.8 Å away from the defect's site.", "These energies put the crystal 2 meV per atom above its competing phases of other formulas, which is within the functional's error, so it is taken as level with them, which narrows the chemical potentials' range or fixes them.", "The following capture's numbers are only for information, and aren't settled, since the energy of one of its two charges isn't. At a charge of −1 the defect can capture a hole from the valence-band top, which frees 2.91 eV. The atoms then move, by 4.9 amu^½ Å in mass-weighted distance, and give 1.29 eV to phonons, so the emission peaks at 1.63 eV. Of that relaxation, 0.34 eV is the correction for the cell's size, mostly for the ions' polarisation beyond it. The motion and its forces are only those within the cell. By the forces that set off that motion, the phonons' mean energy is 58 meV, and so the Huang–Rhys factor is 22. That makes the band 0.64 eV wide at half its height in the cold, and 0.71 eV at 300 K. The two states' parabolas cross 0.51 eV up, which is the classical barrier to capture without light. Any error in HSE06's gap passes into these energies. This capture is at the level (0/−1), 2.91 eV above the valence-band top and 2.72 eV below the conduction-band bottom. That isn't among the levels above, since the state at a charge of 0 misses being stable by 0.41 eV where it comes nearest. In that state, with one unpaired electron and 59% of the atoms' spin on one Se, it has 6 O at 1.91 to 2.25 Å, where Sc had 6 O at 2.05 to 2.19 Å.", "At a charge of −1, but for the move of the conduction-band bottom to HSE06's, electrons are bound hardly more deeply than in the perfect crystal, if at all, and may lie on the host. So that charge isn't counted. Whether a charge more negative than +1 is stable isn't known, since that turns on an energy that this method can't give.", "These numbers aren't settled, and are only for information. With the Fermi level at the valence-band top, the formation energy came out at 1.94 eV at a charge of 0 and 4.85 eV at −1. Counted from the valence-band top, the runs put the level (+1/−1) at 3.32 eV.", "O₂ is taken as no richer than at 1000 K and 1 bar, and all else is at 0 K. With the Fermi level less than 1.79 eV above the valence-band top its energy is below zero, so it would form until it had pushed the Fermi level back."]}, "run_times": {"this_property": ["Our DFT code, r²SCAN single point (19 atoms, 36 k-points): 10 s on 4 vCPUs (Intel Xeon).", "Our DFT code, HSE06 single point with band energies (19 atoms, 24 k-points, bands at 4 k-points): 1.9 min on 16 vCPUs (AMD EPYC).", "Our DFT code, r²SCAN single point with band energies (19 atoms, 64 k-points, bands at 4 k-points): 9 s on 16 vCPUs (AMD EPYC).", "Our DFT code, r²SCAN DFPT Γ-point phonons, permittivity and Born charges with their ground state (19 atoms, 36 k-points, further k-points of its own for the field's response): 46 s on 16 vCPUs (AMD EPYC).", "pydefect, finite-size charge corrections, 12 runs: 3 to 5 s each on 4 vCPUs (AMD EPYC), summing to 49 s.", "Our DFT code, r²SCAN single point, 4 runs (76 atoms, 1 k-point): from 19 s (charged cell) to 44 s (spin-polarised) on 4 vCPUs (Intel Xeon), summing to 1.7 min.", "Its runs, timed or not, include those on the perfect crystal, and any on an element, but not those behind its hull of competing phases."]}}